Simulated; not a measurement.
{"formula": "Mn2H2I7", "space_group": "P1", "property": "orbital make-up of the electronic states", "method": {"name": "r²SCAN+U+rVV10 (U = 1.7 eV on Mn), with Löwdin's projections of the states", "program": "our DFT code", "known_error": "In our tests on eleven compounds of Cr to Ni, VASP's U, which acts on other orbitals than our DFT code's, gave the d states 1 to 9 points more of the valence edge, in one made the lowest empty state another band's, and moved the d states' centre up by up to 0.4 eV and the anion's p down by up to 0.6 in the five where those were compared, while another choice of orbitals often changes a share by 10 to 60% of itself."}, "notes": ["Our DFT code projects the states on free atoms' orbitals, made orthogonal by Löwdin's method, and our own script averages over energy, so counts and shares are approximate.", "A shell's centre is the mean energy of the middle 80% of its filled states, over all its element's atoms, and its marks are the means around their 10% and 90% points. Its count includes its share of the bonds, so a formally empty shell has one too.", "Energies are from the Fermi level, and states are counted down to −12 eV, or −17 for I 5p. A shell may have gaps between its marks, so its centre is a mean and needn't be a level. Weight in a distant band can pull a mark far out, and the centre too.", "The U lowers the filled states of the shell that it acts on and raises the empty ones, so these figures depend on its size.", "Densities of states are of both spins, and are converged to about 5%, except beside narrow peaks and in dips. Those at the Fermi level are averaged over about 0.1 eV, so beside a steep edge they take in its tail.", "The rest of the states lies in shells that aren't named, such as most elements' outer s, or in no orbital, as between the atoms. Most metals' empty p shells aren't projected on, so their neighbours' counts and shares take in part of that weight.", "These states are calculated without spin–orbit coupling, which would split I 5p.", "The remaining notes are on the crystal's structure and ground state.", "r²SCAN+U+rVV10 can choose the wrong magnetic order, or give one to a crystal that really has none."], "caution": "The crystal's structure or ground state is in some doubt; see the notes after the results.", "structure": {"cell": {"a": 7.056, "b": 7.069, "c": 7.491, "alpha": 94.55, "beta": 78.55, "gamma": 77.8}, "sites": [["Mn", "1a", 0, 0, 0], ["Mn", "1a", 0.4134, 0.255, 0.1028], ["H", "1a", 0.2723, 0.59, 0.5187], ["H", "1a", 0.862, 0.602, 0.7182], ["I", "1a", 0.071, 0.1893, 0.3234], ["I", "1a", 0.2139, 0.6253, 1.0243], ["I", "1a", 0.3282, 0.0663, 0.7777], ["I", "1a", 0.5056, 0.4641, 0.4449], ["I", "1a", 0.6554, 0.9082, 0.1688], ["I", "1a", 0.7663, 0.3278, 0.8997], ["I", "1a", 0.9235, 0.7785, 0.6058]], "relaxed_in": "r²SCAN+U+rVV10 (U = 1.7 eV on Mn)", "starting_structure": "a calculated one from the Alexandria database"}, "values": {"filled_shells": {"Mn 3d": {"electrons_per_atom": 5.3, "centre_eV": -4.12, "lower_mark_eV": -4.6, "upper_mark_eV": -2.1}, "H 1s": {"electrons_per_atom": 0.7, "centre_eV": -5.19, "lower_mark_eV": -5.4, "upper_mark_eV": -4.0}, "I 5p": {"electrons_per_atom": 5.3, "centre_eV": -1.89, "lower_mark_eV": -4.3, "upper_mark_eV": -0.5}}, "states_at_the_fermi_level_per_eV_per_atom": 0.18, "mean_states_per_eV_per_atom_in_ranges_from_the_fermi_level": {"−1.5 to 0 eV": 1.02, "−0.3 to 0 eV": 0.46, "0 to 0.3 eV": 0.22, "0 to 1.5 eV": 0.061}, "shares_at_the_fermi_level_percent": {"I 5p": 89, "Mn 3d": 9, "the rest": 1}, "states_at_the_fermi_level_per_eV_per_atom_of_its_element": {"Mn 3d": 0.093, "H 1s": 0.003, "I 5p": 0.25}}, "ground_state": {"method": "r²SCAN+U+rVV10", "program": "our DFT code", "energy_above_hull_meV_per_atom": 77, "magnetic_order": "ferromagnetic", "kind_of_order_is_decided_in_this_method": false}, "notes_on_the_results": {"notes": ["Within 1.5 eV of the Fermi level the density of states, per eV and atom and averaged over about 0.1 eV, is highest (1.34) at −1.00 eV. Within 1.5 eV of the Fermi level it is lowest (0.000) at the upper end of that range.", "The remaining notes are on the crystal's structure and ground state.", "The crystal's relaxation moved far from the starting structure.", "The magnetic order is undecided, since the lowest states are too close to rank with confidence.", "The electrons with a U may settle in several states, and this is the lowest that a search found in this cell.", "The crystal comes out as a metal with its U, which suits insulators: a U favours moments, and an order of charges or orbitals that would open a gap can be missed.", "Spin–orbit coupling takes the ground state's density of states at the Fermi level from 0.18 to 0.31 per eV per atom."]}, "run_times": {"this_property": ["Our DFT code, r²SCAN+U+rVV10 single point with density of states (11 atoms, 150 k-points, 900-point k-mesh for the density of states, spin-polarised): 12 min on 16 vCPUs (Intel Xeon)."]}}